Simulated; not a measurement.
{"material": "amorphous Zr₄₂Al₃₀Hf₂₈ oxynitride with 10% N", "family": "amorphous high-κ oxides", "design": {"base": "Zr", "second": "Hf", "second_percent": 28, "third": "Al", "third_percent": 30, "fourth": null, "fourth_percent": 0, "nitrogen": 10}, "nominal_atomic_percent": {"Al": 10.86, "Hf": 10.14, "N": 6.38, "O": 57.41, "Zr": 15.21}, "method": "One cell of this glass, which learned potentials quenched from the melt and DFT then relaxed. One cell's values scatter about the glass's. Springs kept the hot anions from pairing. So fast a quench leaves more disorder than a real glass has, and the composition may really crystallise or unmix. VASP then calculated the cells in r²SCAN+rVV10 at one k-point, without spin. A learned potential proposes how the ions follow a strain or a field, and directions in which it slides are pinned. That can leave one cell's modulus a fifth too high. The moduli are Voigt's averages, an upper bound. Neighbours are counted within 1.32 times the cation's usual distance to its three nearest anions, and their means are over the cations. The mean bond length averages each kind of bond's median. The formation energy is from the elements' crystals and molecules, with no correction. The electrons' responses are plain r²SCAN's. The spectrum is of independent electrons on a finer mesh, with the empty bands raised by HSE06's shift. Tauc's line is fitted where α is 30,000 to 200,000 per cm, and no gap is given where it ends well below the cells' lowest transitions. The index is at 633 nm, from ε∞ in a finite field, with that spectrum's dispersion.", "check_against_measurements": {"summary": "Against measurements on dense films and bulk glasses of oxides and oxynitrides, this method's mean error, and its root-mean-square error in a change, were: density 1% low and 5% (45 cases); Young's modulus 18% low and 21% (29 cases); index 1% high and 3% (34 cases); dielectric constant κ 3% low and 37% (76 cases); Tauc gap 13% low and 23% (31 cases, and 1 with no value). Over amorphous materials of all sorts, they were 1% high and 2% for 50 bond lengths, and 1% high and 13% for 53 coordination numbers. No formation energy or thermal conductivity was compared.", "properties": {"density": {"bar": "met", "least_change_taken_as_resolved": "12%"}, "Young's modulus": {"bar": "missed, with an error in a change of 21% (23% among films), against a bar of 11% and 64% for predicting no change", "least_change_taken_as_resolved": "26%"}, "refractive index": {"bar": "missed, with an error in a change of 4.1% among films, against a bar of 3.5% and 19% for predicting no change", "least_change_taken_as_resolved": "7%"}, "dielectric constant κ": {"bar": "missed, with an error in a change of 37% (45% among films), against a bar of 15% and 90% for predicting no change", "least_change_taken_as_resolved": "57%"}, "Tauc gap": {"bar": "missed, with an error in a change of 23%, against a bar of 9% and 39% for predicting no change", "least_change_taken_as_resolved": "26%"}, "mean bond length": {"bar": "missed, with an error in a change of 2.7% among films, against a bar of 2% and 22% for predicting no change", "least_change_taken_as_resolved": "4%"}, "mean coordination number": {"bar": "missed, with an error in a change of 13% (15% among films), against a bar of 10% and 69% for predicting no change", "least_change_taken_as_resolved": "17%"}}}, "known_limit": "In the comparison with measurements, five of nine films with much La or Zr had a calculated κ of 1.6 to 1.8 times the measured one, though two of LaLuO₃ had a third too little. So a rise in κ that comes from adding either may not be real.", "atoms_in_the_cell": {"Al": 11, "Hf": 10, "N": 7, "O": 56, "Zr": 15}, "density_g_per_cm3": 6.434, "youngs_modulus_gpa": 183.974, "mean_coordination": 6.0, "mean_bond_length_angstrom": 2.064, "formation_energy_ev_per_atom": -3.337, "static_dielectric_constant": 20.213, "refractive_index": 2.158, "tauc_gap_ev": 4.33, "bulk_modulus_gpa": 156.523, "shear_modulus_gpa": 70.536, "electronic_dielectric_constant": 4.483, "hse06_gap_between_levels_at_gamma_ev": 4.002, "failures": [], "structure_from_the_learned_potential": {"cubic_cell_side_angstrom": 10.508, "positions_angstrom": {"Al": [[9.928, 8.997, 9.953], [3.944, 8.108, 2.45], [3.19, 4.1, 8.113], [5.177, 0.907, 2.12], [6.847, 8.174, 4.41], [3.15, 2.033, 3.559], [0.459, 3.301, 7.275], [0.073, 1.691, 2.199], [7.749, 5.546, 6.003], [7.711, 1.375, 1.082], [7.654, 0.129, 8.392]], "Hf": [[0.25, 4.13, 4.016], [4.527, 1.454, 8.424], [2.115, 7.226, 4.993], [4.74, 7.167, 7.053], [7.775, 3.469, 8.509], [9.672, 4.202, 0.643], [2.403, 9.335, 8.306], [0.955, 7.044, 1.899], [7.91, 6.718, 8.921], [6.935, 6.835, 1.626]], "N": [[2.412, 8.171, 0.985], [0.626, 2.351, 0.524], [4.108, 3.506, 4.1], [9.757, 10.319, 4.955], [5.968, 2.654, 9.248], [9.521, 7.953, 8.496], [8.442, 2.628, 10.482]], "O": [[0.508, 7.916, 3.621], [8.921, 4.803, 4.672], [3.264, 8.809, 4.017], [3.552, 0.022, 9.764], [1.616, 4.572, 7.46], [6.039, 5.044, 2.208], [6.614, 6.623, 7.398], [1.71, 5.229, 10.14], [7.966, 9.704, 6.967], [8.119, 7.332, 5.419], [4.07, 3.001, 7.067], [3.921, 6.195, 5.503], [8.802, 10.394, 9.739], [6.885, 3.978, 6.799], [8.053, 7.925, 2.836], [7.297, 2.396, 4.557], [1.788, 7.468, 8.926], [3.369, 0.236, 7.156], [0.883, 0.075, 2.367], [5.614, 7.483, 3.232], [4.009, 4.767, 0.686], [6.432, 0.152, 1.013], [6.37, 5.07, 4.72], [4.755, 0.897, 3.832], [8.391, 1.632, 7.744], [7.259, 9.896, 4.059], [4.912, 7.372, 0.882], [9.975, 3.573, 8.719], [0.69, 4.984, 1.966], [7.0, 5.116, 9.92], [9.59, 5.885, 10.03], [3.121, 2.875, 9.449], [6.416, 2.429, 1.913], [0.902, 1.676, 7.792], [4.285, 8.16, 8.891], [1.474, 2.664, 3.05], [0.16, 2.795, 5.62], [4.026, 5.623, 8.393], [0.774, 9.658, 7.088], [5.776, 1.058, 6.355], [2.963, 6.573, 2.905], [9.015, 0.643, 2.03], [0.896, 10.09, 9.812], [0.56, 7.034, 6.417], [1.53, 5.358, 4.64], [10.073, 8.339, 1.091], [8.41, 5.329, 1.813], [7.136, 7.978, 10.38], [5.568, 8.576, 5.712], [4.293, 9.792, 1.71], [3.559, 1.805, 1.696], [3.034, 8.341, 6.564], [5.992, 10.401, 8.827], [9.438, 3.093, 2.63], [8.865, 5.428, 7.503], [2.462, 0.888, 4.779]], "Zr": [[9.473, 9.412, 3.021], [3.354, 6.575, 10.134], [0.854, 0.765, 5.879], [10.15, 1.518, 9.444], [5.366, 9.255, 10.397], [4.188, 10.083, 5.354], [9.605, 8.458, 6.444], [5.776, 3.791, 0.365], [7.788, 0.631, 5.444], [2.319, 3.508, 0.777], [5.513, 3.0, 5.588], [2.284, 10.21, 0.984], [0.391, 6.109, 8.4], [7.591, 4.019, 3.29], [4.517, 5.383, 3.684]]}}, "structure_relaxed_by_dft": {"cubic_cell_side_angstrom": 10.467, "positions_angstrom": {"Al": [[9.854, 8.963, 9.917], [3.902, 8.092, 2.441], [3.267, 4.092, 8.151], [5.188, 0.904, 2.108], [6.812, 8.123, 4.365], [3.155, 1.988, 3.565], [0.574, 3.291, 7.259], [0.061, 1.671, 2.172], [7.684, 5.506, 5.943], [7.682, 1.378, 0.96], [7.63, 0.151, 8.328]], "Hf": [[0.213, 4.106, 4.032], [4.59, 1.422, 8.383], [2.098, 7.2, 4.983], [4.684, 7.137, 7.025], [7.803, 3.463, 8.444], [9.701, 4.204, 0.605], [2.385, 9.315, 8.299], [0.928, 7.035, 1.927], [7.822, 6.672, 8.855], [6.899, 6.768, 1.574]], "N": [[2.389, 8.177, 1.017], [0.724, 2.32, 0.507], [4.068, 3.497, 4.051], [9.732, 10.305, 4.931], [6.099, 2.531, 9.209], [9.46, 7.913, 8.46], [8.538, 2.622, 10.396]], "O": [[0.473, 7.905, 3.643], [8.846, 4.75, 4.636], [3.252, 8.79, 4.005], [3.54, 0.075, 9.732], [1.705, 4.564, 7.498], [6.006, 4.976, 2.107], [6.552, 6.561, 7.309], [1.578, 5.228, 10.185], [7.925, 9.654, 6.918], [8.077, 7.287, 5.374], [4.067, 2.98, 7.069], [3.905, 6.163, 5.464], [8.753, 10.379, 9.693], [6.847, 3.941, 6.741], [7.999, 7.858, 2.801], [7.239, 2.364, 4.478], [1.757, 7.438, 8.899], [3.364, 0.229, 7.136], [0.871, 0.079, 2.383], [5.567, 7.425, 3.203], [3.842, 4.885, 0.946], [6.417, 0.145, 0.976], [6.323, 5.023, 4.634], [4.782, 0.915, 3.834], [8.417, 1.623, 7.645], [7.272, 9.84, 4.025], [4.876, 7.346, 0.872], [10.003, 3.584, 8.652], [0.71, 4.95, 2.032], [6.844, 5.077, 9.854], [9.437, 5.838, 9.938], [3.48, 3.043, 9.621], [6.372, 2.435, 1.784], [1.029, 1.684, 7.797], [4.22, 8.155, 8.859], [1.485, 2.657, 3.039], [0.202, 2.781, 5.626], [4.07, 5.614, 8.458], [0.747, 9.624, 7.078], [5.766, 1.058, 6.359], [2.878, 6.586, 2.947], [8.966, 0.648, 1.968], [0.888, 10.03, 9.788], [0.55, 6.989, 6.419], [1.485, 5.327, 4.677], [10.008, 8.294, 1.087], [8.407, 5.304, 1.778], [7.095, 7.938, 10.317], [5.546, 8.524, 5.679], [4.291, 9.759, 1.717], [3.53, 1.765, 1.722], [2.999, 8.313, 6.54], [5.979, 10.3, 8.752], [9.416, 3.069, 2.597], [8.796, 5.393, 7.45], [2.471, 0.867, 4.763]], "Zr": [[9.378, 9.383, 3.002], [3.262, 6.585, 10.143], [0.872, 0.762, 5.873], [10.163, 1.511, 9.399], [5.338, 9.211, 10.352], [4.186, 10.036, 5.35], [9.559, 8.418, 6.412], [5.526, 3.757, 0.235], [7.785, 0.645, 5.427], [2.272, 3.561, 1.051], [5.478, 2.988, 5.531], [2.281, 10.244, 0.998], [0.359, 6.075, 8.37], [7.532, 3.965, 3.194], [4.474, 5.365, 3.582]]}}, "run_times": ["melt and quench on the learned potential PET-MAD-S 1.6 (with VASP's single points, to correct its pressure), 6 runs (97 to 102 atoms): 4,415 to 8,983 s each on 4 vCPUs (AMD EPYC).", "r²SCAN+rVV10 relaxation in VASP, 6 runs (97 to 102 atoms): 217 to 530 s each on 16 vCPUs (AMD EPYC, Intel Xeon).", "r²SCAN response to a field in VASP, 4 runs (97 to 102 atoms): 739 to 1,633 s each on 16 vCPUs (AMD EPYC, Intel Xeon).", "r²SCAN+rVV10 force constants in VASP, 4 runs (97 to 102 atoms): 409 to 746 s each on 16 vCPUs (AMD EPYC, Intel Xeon).", "r²SCAN+rVV10 elastic constants in VASP, 6 runs (97 to 102 atoms): 617 to 1,291 s each on 16 vCPUs (AMD EPYC, Intel Xeon).", "HSE06 levels in VASP, 4 runs (97 to 102 atoms): 106 to 290 s each on 16 vCPUs (AMD EPYC).", "r²SCAN optical spectrum in VASP, 4 runs (97 to 102 atoms): 446 to 1,025 s each on 16 vCPUs (AMD EPYC, Intel Xeon)."]}